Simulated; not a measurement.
{"formula": "AgC2N3", "space_group": "P3_121", "property": "Bader charges", "method": {"name": "r²SCAN+rVV10, with Bader's analysis of the density", "program": "our DFT code", "known_error": "In our tests on over 100 crystals, our DFT code's and VASP's mean charges of an element differed by 0.01 e in the median, and by about 0.3 e at most, in perchlorates, where our DFT code's match a calculation with all the electrons."}, "notes": ["Sites are numbered by element in the order of the structure's list, and are given only where an element's atoms differ by 0.05 e or more.", "A Bader charge is not an oxidation state: in a salt it's usually smaller, and in an alloy it also counts how the atoms share the space.", "Our own script averages the atoms' charges, and gives any maximum of the density on a bond between two like atoms of a non-metal or metalloid to those atoms.", "The remaining notes are on the crystal's structure and ground state.", "The gap in r²SCAN+rVV10 is typically 20 to 30% too narrow, by our tests."], "values": {"mean_charges_e": {"Ag": 0.67, "C": 1.84, "N": -1.45}, "charges_of_unlike_sites_e": {"N1": -1.53, "N2": -1.41}, "mean_basin_volumes_Å3": {"Ag": 20.0, "C": 6.2, "N": 15.9}}, "structure": {"cell": {"a": 3.415, "c": 23.801}, "sites": [["Ag", "3a", 0.3314, 0, "1/3"], ["C", "6c", 0.0746, 0.4921, 0.214], ["N", "3b", 0.2867, 0, "5/6"], ["N", "6c", 0.1433, 0.6336, 0.2598]], "relaxed_in": "r²SCAN+rVV10", "starting_structure": "a calculated one from the Materials Project"}, "ground_state": {"method": "r²SCAN+rVV10", "program": "our DFT code", "energy_above_hull_meV_per_atom": 411, "magnetic_order": "none"}, "run_times": {"this_property": ["Our DFT code, r²SCAN+rVV10 single point with Bader charges (18 atoms, 225 k-points): 8 s on 16 vCPUs (AMD EPYC)."]}}